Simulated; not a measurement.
{"guest": "Mg", "face": "Mo(111)", "about": "Mg in place of Mo, from the face inwards. That bears on whether it gathers at the face of a growing film of Mo, or is buried in it. The face was cut from the crystal with a = 3.15 Å.", "method": "Plane-wave PAW DFT in VASP 6.6.1, with its usual datasets at 450 eV. rev-vdW-DF2 made the structures, from the proposals of the learned potential PET-MAD. RPBE, BEEF-vdW and r²SCAN+rVV10 are single points on those, with all lengths scaled to each one's own lattice. The face is an ideal one, in a small cell with no other defect, and energies are electronic unless they say otherwise. The slab is Mo36, 9.7 Å thick with its lowest 9 atoms held, in a cell of 0.52 nm² by 23.5 Å. Its k-mesh is 3×3 for structures and 5×5 for energies, which are extrapolated from a Gaussian smearing of 0.2 eV, and have a dipole correction. The slab's runs have no spin, and each state was tested for a magnet from one start in rev-vdW-DF2. As the clean slab relaxed, an atom moved by 0.34 Å from the ideal cut. Against rev-vdW-DF2's, lengths are +0.9% in RPBE, +0.6% in BEEF-vdW, +0.0% in r²SCAN+rVV10. The guest is counted from solid Mg, and the atom that it replaces from solid Mo.", "search": "One Mo atom was replaced in each of 4 of its planes. At each site, PET-MAD relaxed 32 starts up to 1.5 Å off the site, and DFT the lowest one or two that stayed within 2.4 Å of it and left the other atoms on theirs. Any structure in which whole planes of the film had slid was set aside, even if lower, since these values are for the unfaulted film. The guest may be lower between the atoms, on top of the face, or where a neighbour has filled the site, none of which is sought here, and nor is any barrier.", "known_errors": ["Our check against measurements, mostly quoted ones, had only lone atoms in pure metals, with no halogen and only two on a lattice site. It added the interstitials' zero-point energies. For the deepest H's energy against the enthalpy of solution in the bulk, in 14 cases (H), rev-vdW-DF2 was off by a mean 0.11 eV (24% of their mean size), and by 21% in the changes between them, which met our mark. The first figure is 42% in RPBE, 52% in BEEF-vdW and 23% in r²SCAN+rVV10. For the face's state against the deepest, beside the enthalpy of segregation, in 15 cases (C, S, Si and H), rev-vdW-DF2 was off by a mean 0.29 eV (23% of their mean size), and by 56% in the changes between them, which missed our mark. The first figure is 25% in RPBE, 25% in BEEF-vdW and 30% in r²SCAN+rVV10. Those on a lattice site were off by 0.70 eV (50%) and 0.75 eV (79%), against measurements that we had marked beforehand as weak.", "In random samples, the differences between a case's states and tops moved by a mean 0.01 eV (1% of their mean size) and at most 0.10 eV, in 174 cases, with two more k-points each way in rev-vdW-DF2. Lone atoms' formation energies then moved by a mean 0.01 eV (1% of their mean size) and at most 0.14 eV, in 171 cases. The Bader charges' grid wasn't tested.", "Our DFT code, a second code with its own datasets, differed on the energies between states and tops by a mean 0.02 eV (1% of their mean size) and at most 0.14 eV, in 122 cases, and in r²SCAN+rVV10 by a mean 0.02 eV (1% of their mean size) and at most 0.15 eV, in 122 cases. It didn't repeat the formation energies.", "On lattice sites, a larger slab moved those differences in rev-vdW-DF2 by a mean 0.11 eV (13% of their mean size) and at most 0.53 eV, in 18 cases, and the formation energies by a mean 0.09 eV (5% of their mean size) and at most 0.59 eV, in 20 cases.", "Between the atoms, a larger slab moved those differences in rev-vdW-DF2 by a mean 0.08 eV (4% of their mean size) and at most 0.37 eV, in 9 cases, and the formation energies by a mean 0.05 eV (4% of their mean size) and at most 0.20 eV, in 9 cases.", "With three times the starts, on the same potential, 1 of 119 states and 1 of 15 tops were new or over 0.05 eV lower."], "sites": [{"site_under_the_outermost_atoms_Å": 0.0, "the_guest_lies": "in the site", "formation_energy_eV": {"rev-vdW-DF2": -1.03, "RPBE": -0.79, "BEEF-vdW": -0.87, "r²SCAN+rVV10": -0.99, "range": "0.24 eV, 26% of their mean size", "signs": "agree"}, "energy_over_that_at_5.2_Å_eV": {"rev-vdW-DF2": -2.31, "RPBE": -2.09, "BEEF-vdW": -2.14, "r²SCAN+rVV10": -2.4, "range": "0.31 eV, 14% of their mean size", "signs": "agree"}, "in_rev-vdW-DF2": {"move_off_the_site_Å": 0.48, "height_over_the_clean_face's_outermost_atoms_Å": 0.48, "nearest_neighbours_Å": {"Mo": [2.87, 2.92, 2.92, 2.92, 3.19, 3.19, 3.19]}, "bader_charge_e": 1.17, "largest_move_of_a_film_atom_Å": 0.08, "it_and_its_neighbours_Å": "Mg 0.00 0.00 0.48; Mo 0.00 0.00 -2.39; Mo 1.32 -2.29 -0.76; Mo -2.65 0.00 -0.76; Mo 1.32 2.29 -0.76; Mo -1.25 2.17 -1.50; Mo -1.25 -2.17 -1.50; Mo 2.51 0.00 -1.50"}}, {"site_under_the_outermost_atoms_Å": 0.7, "the_guest_lies": "in the site", "formation_energy_eV": {"rev-vdW-DF2": 0.5, "RPBE": 0.57, "BEEF-vdW": 0.51, "r²SCAN+rVV10": 0.56, "range": "0.07 eV, 13% of their mean size", "signs": "agree"}, "energy_over_that_at_5.2_Å_eV": {"rev-vdW-DF2": -0.79, "RPBE": -0.73, "BEEF-vdW": -0.76, "r²SCAN+rVV10": -0.85, "range": "0.12 eV, 15% of their mean size", "signs": "agree"}, "in_rev-vdW-DF2": {"move_off_the_site_Å": 0.34, "height_over_the_clean_face's_outermost_atoms_Å": -0.39, "nearest_neighbours_Å": {"Mo": [2.8, 2.8, 2.8, 2.82, 2.82, 2.82, 3.01, 3.26, 3.26, 3.26]}, "bader_charge_e": 1.3, "largest_move_of_a_film_atom_Å": 0.2, "it_and_its_neighbours_Å": "Mg 0.00 0.00 -0.39; Mo -1.39 2.40 0.01; Mo -1.38 -2.40 0.01; Mo 2.77 0.00 0.01; Mo 1.30 2.25 -1.47; Mo -2.60 0.00 -1.47; Mo 1.30 -2.25 -1.47; Mo 0.00 0.00 -3.39; Mo -1.27 2.20 -2.44; Mo 2.54 0.00 -2.44; Mo -1.27 -2.20 -2.44"}}, {"site_under_the_outermost_atoms_Å": 2.5, "the_guest_lies": "in the site", "formation_energy_eV": {"rev-vdW-DF2": 1.28, "RPBE": 1.29, "BEEF-vdW": 1.28, "r²SCAN+rVV10": 1.37, "range": "0.09 eV, 7% of their mean size", "signs": "agree"}, "energy_over_that_at_5.2_Å_eV": {"rev-vdW-DF2": 0.0, "RPBE": -0.01, "BEEF-vdW": 0.01, "r²SCAN+rVV10": -0.04, "range": "0.05 eV, of values near zero", "signs": "too near zero to tell"}, "in_rev-vdW-DF2": {"move_off_the_site_Å": 0.05, "height_over_the_clean_face's_outermost_atoms_Å": -2.5, "nearest_neighbours_Å": {"Mo": [2.66, 2.72, 2.76, 2.76, 2.76, 2.82, 2.82, 2.82, 3.08, 3.09, 3.09, 3.1, 3.1, 3.1]}, "bader_charge_e": 1.47, "largest_move_of_a_film_atom_Å": 0.16, "it_and_its_neighbours_Å": "Mg 0.00 0.00 -2.50; Mo 0.00 0.00 0.16; Mo 0.00 0.00 -5.22; Mo -2.62 0.00 -3.36; Mo 1.31 -2.27 -3.36; Mo 1.31 2.27 -3.36; Mo 2.59 0.00 -1.40; Mo -1.29 -2.24 -1.40; Mo -1.29 2.24 -1.40; Mo 1.26 -2.18 -0.72; Mo -2.52 0.00 -0.72; Mo 1.26 2.18 -0.72; Mo -1.28 -2.22 -4.25; Mo 2.56 0.00 -4.25; Mo -1.28 2.22 -4.25"}}, {"site_under_the_outermost_atoms_Å": 5.2, "the_guest_lies": "in the site", "formation_energy_eV": {"rev-vdW-DF2": 1.28, "RPBE": 1.3, "BEEF-vdW": 1.27, "r²SCAN+rVV10": 1.41, "range": "0.14 eV, 11% of their mean size", "signs": "agree"}, "in_rev-vdW-DF2": {"move_off_the_site_Å": 0.08, "height_over_the_clean_face's_outermost_atoms_Å": -5.12, "nearest_neighbours_Å": {"Mo": [2.72, 2.73, 2.77, 2.77, 2.77, 2.79, 2.79, 2.79, 3.11, 3.11, 3.11, 3.2, 3.2, 3.2]}, "bader_charge_e": 1.47, "largest_move_of_a_film_atom_Å": 0.07, "it_and_its_neighbours_Å": "Mg 0.00 0.00 -5.12; Mo 0.00 0.00 -7.84; Mo 0.00 0.00 -2.39; Mo 2.63 0.00 -4.24; Mo -1.31 -2.28 -4.24; Mo -1.31 2.28 -4.24; Mo 1.30 -2.25 -6.12; Mo -2.60 0.00 -6.12; Mo 1.30 2.25 -6.12; Mo 1.28 -2.21 -3.34; Mo -2.56 0.00 -3.34; Mo 1.28 2.21 -3.34; Mo 2.56 0.00 -7.05; Mo -1.28 -2.22 -7.05; Mo -1.28 2.22 -7.05"}}], "run_times": ["rev-vdW-DF2 single points on a crystal at several volumes in VASP, 2 runs (1 to 2 atoms): 353 to 495 s each on 16 vCPUs (AMD EPYC).", "RPBE single points on a crystal at several volumes in VASP, 2 runs (1 to 2 atoms): 25 to 32 s each on 16 vCPUs (AMD EPYC).", "BEEF-vdW single points on a crystal at several volumes in VASP, 2 runs (1 to 2 atoms): 420 to 449 s each on 16 vCPUs (AMD EPYC).", "r²SCAN+rVV10 single points on a crystal at several volumes in VASP, 2 runs (1 to 2 atoms): 94 to 168 s each on 16 vCPUs (AMD EPYC).", "a search with the learned potential PET-MAD, 5 runs (36 atoms): 29 to 39 s each on 16 vCPUs (AMD EPYC).", "rev-vdW-DF2 relaxation of a slab in VASP, with the learned potential PET-MAD choosing the steps, 6 runs (36 atoms): 427 to 806 s each on 16 vCPUs (AMD EPYC, Intel Xeon).", "rev-vdW-DF2 single point on a slab in VASP, with Bader's charges by critic2, 5 runs (36 atoms): 460 to 687 s each on 16 vCPUs (AMD EPYC, Intel Xeon).", "RPBE, BEEF-vdW and r²SCAN+rVV10 single points on a slab in VASP, 5 runs (36 atoms): 1,402 to 3,758 s each on 16 vCPUs (AMD EPYC, Intel Xeon).", "rev-vdW-DF2 test for spin in VASP, 5 runs (36 atoms): 1,061 to 2,155 s each on 16 vCPUs (AMD EPYC, Intel Xeon)."]}